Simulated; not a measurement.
{"formula": "BaGe(BO3)2", "space_group": "R-3", "property": "refractive index and optical absorption", "method": {"name": "r²SCAN by independent particles, moved to HSE06's gap, without excitons, local fields, phonons or spin–orbit coupling", "program": "dft", "known_error": "In our tests on 54 crystals with direct gaps over 1.2 eV, it missed the refractive index measured below the gap by 3% on average, while Abbe numbers were about a quarter too high, and absorption near the edge was often only half the measured."}, "notes": ["The onsets share the error of HSE06's gap. In our tests on 19 crystals other than halides to which it gave over 6 eV, HSE06 missed the measured gap, mostly an edge of absorption, by 0.65 eV on average, and was usually too narrow.", "Coordinates of k are in the reciprocal axes of the conventional cell.", "The remaining notes are on the crystal's structure and ground state.", "The gap in r²SCAN is typically 20 to 30% too narrow, by our tests."], "structure": {"cell": {"a": 4.852, "c": 17.273}, "sites": [["Ba", "3a", 0, 0, 0], ["Ge", "3b", 0, 0, 0.5], ["B", "6c", 0, 0, 0.2253], ["O", "18f", 0.0193, 0.4318, 0.8974]], "relaxed_in": "r²SCAN", "starting_structure": "a calculated one from the Open Quantum Materials Database"}, "values": {"refractive_index_at_long_wavelengths": 1.73, "electronic_permittivity": 2.98, "refractive_index_at_589_nm": 1.74, "refractive_index_at_589_nm_by_polarisation": {"across c": 1.76, "along c": 1.7}, "birefringence_at_long_wavelengths": 0.054, "birefringence_at_589_nm": 0.057, "abbe_number": 64, "onset_of_direct_absorption_at_1_per_μm_eV": 6.4, "onset_above_band_gap_eV": 0.26, "onset_of_direct_absorption_at_10_per_μm_eV": 6.86, "direct_absorption_at_589_nm_per_μm": 0, "efficiency_of_an_ideal_solar_cell_0.5_μm_thick_by_direct_absorption_percent": 0.0}, "ground_state": {"method": "r²SCAN", "program": "dft", "energy_above_hull_meV_per_atom": 30, "magnetic_order": "none"}, "notes_on_the_results": {"notes": ["Every transition is moved up by 1.19 eV, which makes the least direct gap 6.39 eV, as in HSE06. The band gap in HSE06 is 6.14 eV, and without phonons nothing is absorbed between the two.", "The transition across r²SCAN's least direct gap, at the zone-boundary point k = (0, 0, 1.5), is forbidden or nearly so: its Kane energy 2|p|²/m is under 0.01 eV. The first transition at that point whose mean Kane energy is 1 eV or more lies 0.48 eV higher.", "Some polarisation reaches 1 per μm at 6.39 eV, and at 6.79 eV all of them do, a spread of 0.40 eV. By axis, it is first reached at 6.39 eV across c and 6.79 eV along c.", "Up to 13 eV, the mean ε₂, smoothed, has peaks of 3.4 at 9.8 eV and 3.2 at 12.2 eV."]}, "run_times": {"this_property": ["HSE06 single point with band energies (10 atoms, 50 k-points, bands at 3 k-points): 11 s on 16 vCPUs (AMD EPYC).", "r²SCAN single point with independent-particle optics, 2 runs (10 atoms, 196 k-points): 8 s (1 k-point for the optics, 24 empty bands) and 2.5 min (33 empty bands) on 4 vCPUs (AMD EPYC).", "Together these used 13 vCPU-minutes."]}}